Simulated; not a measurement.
{"formula": "CsFeInCl6", "space_group": "C2", "property": "effective masses", "method": {"name": "r²SCAN+U+rVV10 without spin–orbit coupling or phonons, as the bare bands' conductivity masses, averaged over each edge's carriers at 300 K", "program": "The DFT code and BoltzTraP2 26.3.1"}, "notes": ["A carrier's mass is the harmonic mean over directions.", "The distance to the next band is the least at one k-point, among the states within 0.1 eV of the edge.", "A density-of-states mass is that of one band with both spins which would hold as many carriers.", "Spin–orbit coupling on its heavy atoms can change the masses markedly.", "The moments are held in their order, which a real crystal may have lost at 300 K. Another order, even of nearly the same energy, can halve or double a heavy mass.", "Values are capped at 50 mₑ. A heavier mass is only rough, and the interpolation's noise can make it far too light.", "These masses can depend strongly on the U, and with the same U two codes differed by a quarter in one of our tests. Real carriers in such a crystal may hop as small polarons, which are left out.", "Coordinates of k are in the reciprocal axes of the conventional cell.", "The remaining notes are on the crystal's structure and ground state.", "The crystal's structure is within 0.1 Å of space group P312.", "In our tests on five chlorides and bromides, the gap in r²SCAN with a U was up to 1.5 eV too narrow.", "r²SCAN+U+rVV10 can choose the wrong magnetic order, or give one to a crystal that really has none.", "With a U, an order of the d orbitals can distort a crystal far more than it really does."], "caution": "Some of these results are doubtful; see the notes after them.", "values": {"electron_mass_mₑ": 10, "electron_masses_by_direction_mₑ": {"at 2° from a": 5.2, "along b": 15, "at 2° from the normal to the ab plane": 39}, "electron_density_of_states_mass_mₑ": 8.7, "effective_density_of_conduction_states_at_300_K_per_cm3": 6.4e+20, "conduction_bottom_at": "Γ", "distance_to_the_next_conduction_band_of_its_spin_eV": 0.24, "distance_to_the_conduction_bottom_of_the_other_spin_eV": 0.15, "hole_mass_mₑ": 13, "hole_masses_by_direction_mₑ": {"along a": 4.5, "along c": "over 50", "along b": "over 50"}, "hole_density_of_states_mass_mₑ": 11, "effective_density_of_valence_states_at_300_K_per_cm3": 8.6e+20, "valence_top_at": "zone-boundary point k = (0.5, 0.5, −0.5)", "distance_to_the_next_valence_band_of_its_spin_eV": 1.34, "distance_to_the_valence_top_of_the_other_spin_eV": 0.77}, "structure": {"cell": {"a": 6.496, "b": 11.216, "c": 7.772, "beta": 90.31}, "sites": [["Cs", "2a", 0, 0, 0], ["Fe", "2b", 0, 0.6681, 0.5], ["In", "2b", 0, 0.3323, 0.5], ["Cl", "4c", 0.1322, 0.5027, 0.6834], ["Cl", "4c", 0.1803, 0.8156, 0.6832], ["Cl", "4c", 0.1881, 0.1847, 0.6872]], "relaxed_in": "r²SCAN+U+rVV10 (U = 2.5 eV on Fe)", "starting_structure": "a calculated one from the Alexandria database"}, "ground_state": {"method": "r²SCAN+U+rVV10", "program": "dft", "energy_above_hull_meV_per_atom": 31, "magnetic_order": "ferromagnetic", "kind_of_order_is_decided_in_this_method": false}, "notes_on_the_results": {"notes": ["The conduction band comes within 0.02 eV of its bottom at a point near k = (0.5, 0, −0.28) too.", "The valence band comes within 0.02 eV of its top at a point near k = (0.5, 0, −0.28) too.", "Holes, whose edge lies at the zone-boundary point k = (0.5, 0.5, −0.5): 4.51 mₑ along a, 280 along c and 1100 along b, with a harmonic mean of 13.3. Their band comes within 0.02 eV of that edge at a point near k = (0.5, 0, −0.28), where the gap counts as direct. Their density-of-states mass, that of one band with both spins which would hold as many carriers as all their valleys do, is 10.6 mₑ. At the edge's own wavevector, the next band of its spin lies 1.44 eV lower. Among the states within 0.1 eV of the edge, that vertical distance falls to about 1.34 eV. The other spin's edge lies about 0.77 eV lower.", "The remaining notes are on the crystal's structure and ground state.", "The crystal's relaxation began in space group P312 with 9 atoms in the primitive cell, and didn't keep that symmetry.", "The magnetic order is undecided, since the lowest states are too close to rank with confidence.", "The gap depends on the order: in r²SCAN+U+rVV10 and on the same k-points, another state, with opposed spins and no net moment, has a gap that is 0.07 eV wider."], "on_the_method": {"known_error": "We have no test on magnets or on bands as narrow as its electrons' and holes', whose masses depend strongly on the functional and the U, and whose real carriers often hop as small polarons."}}, "run_times": {"this_property": ["r²SCAN+U+rVV10 single point with band energies, 6 runs (9 atoms, 180 k-points, spin-polarised): from 31 s (bands at 60 k-points) to 86 s (bands at 320 k-points) on 16 vCPUs (Intel Xeon), summing to 5.6 min.", "BoltzTraP2, band interpolation and Boltzmann transport (9 atoms, 5 bands, 367 irreducible k-points): 4 s on 4 vCPUs (AMD EPYC).", "Together these used 89 vCPU-minutes."]}}